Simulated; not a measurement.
{"film": "W", "face": "W(110)", "precursor": "WBr5", "co_reactants": ["O2"], "about": "A calculated cycle of thermal atomic layer deposition (ALD), in growth on one face of the film itself, so it says nothing of nucleation on another material. Its values are calculated, and use a measurement only where they say so. The precursor and the process may never have been tried, and volatility wasn't calculated. * marks an adsorbed species, (g) a gas and (s) a solid. Formulas show which atoms are joined, and no multiple bonds.", "caveat": "In rev-vdW-DF2's tests of this slab with Cl, CO and an adatom, a finer k-mesh than the energies' moved an energy of adsorption by up to 0.04 eV (2.1%), a wider cell (where the site was the same) by 0.010 eV (0.5%), and more held layers by 0.02 eV (0.8%), where the percentages are of those energies' mean size.", "series": ["Thermal ALD on W(110) with O2, in which the metal's precursor changes", "Thermal ALD on W(110) from WBr5, in which the co-reactant changes", "Thermal ALD from WBr5 and O2, in which the film or its face changes"], "conditions": "WBr5 at 10 Pa for 2 s, then O2 at 100 Pa for 10 s, each followed by 5 s in vacuum.", "method": {"slab": "The slab was cut from the crystal at rev-vdW-DF2's lattice (a = 3.172 Å), and is 6.7 Å thick, with its lowest 50% of atoms held.", "dft": "Plane-wave PAW DFT in our DFT code. Each adsorbed fragment and each step was calculated alone on a slab about 11 to 14 Å wide. Learned potentials proposed poses and paths, and rev-vdW-DF2 gave the structures and the adsorbates' harmonic vibrations. r²SCAN+rVV10, optB88-vdW and RPBE are single points on those. optB88-vdW is close kin to rev-vdW-DF2, so their agreement shows little. RPBE has no dispersion, and can leave a molecule unbound on those structures, which acts as a false barrier to its landing, so its kinetics means little for bulky precursors.", "network": "The steps were listed by rule: the loss of each ligand, the scissions of small fragments, chosen transfers of H and of ligands, and the ways to volatile products. A step outside that list may be faster. A metal complex or silane that any of our cycles doses is taken only in the pose in which it lands, even where a step makes it on the face. Some have a form that is lower by 0.2 to about 2 eV, so such a step can be far too slow.", "rates": "Harmonic transition-state theory, on the adsorbates' own modes less a saddle's lowest, with those under 50 cm⁻¹ raised to that, and ideal gases with their full entropy. There's no tunnelling, and equivalent paths count once. Diffusion and a molecule's landing in its adsorbed state are assumed to have no barrier. An atom joins or leaves a solid, with no barrier, as a bare adatom. On a flat face a lone one usually lies well above the solid, so the last ligand may leave more easily at a real step or island. A metal atom can also do so with one of the face's O, as at a kink, and in a further run with one halogen. Either can give etching, which may or may not be real. Where DFT's layers of a compound film's own elements, or of Al or Zn, gather into islands, atoms also pass straight between those and the solids, which can speed etching as well as growth, though a step's values are a lone adatom's. Other atoms first have to leave theirs.", "simulation": "Our own mean-field rate equations, with 15 sites a nm² and nothing fitted to measurements, ran from the clean face for up to 100 cycles. Residues can go on building up for thousands, so even a growth that isn't marked as still changing may later fall, or stop. By-products never return, one with a metal, Si or B but no C or H leaves no faster than its vapour pressure in that functional allows (where it isn't also a reactant, and the calculated solids and 100 Pa of O2 can make it up; RPBE's is often many powers of ten above the others', and can give false etching), and the face keeps its structure. In a cycle, residues stay on top and block the face, and a solid that their chemical potentials favour is only noted. The precursor was also run by itself, on the steps that all its cycles on this face share, and once more with its metal's carbides, nitrides, oxides and phosphides free to grow and one atomic layer of the film within reach. Any carbon of its own can also become graphite, with no barrier, in a third such run, and in no other. In those three its own O, and its N except on a nitride, are crowded as its other fragments are. No other solid has a surface of its own, so the model can miss the growth of an oxide that ends a real window. The cycles ended sooner only where they repeated exactly, or were very slow to integrate. Any others are marked as still changing if their deposit varied by over 5% plus 0.005 atoms a nm² in the last 30, unless they swing. A swing's mean can depend on the time steps. Bare foreign adatoms that are under 1e-20 a site name no solid, unless the face also holds islands of them, or bare carbon chains. A gas whose solids weren't calculated is assumed to have another halide's vapour pressure: WBr3 takes WCl3's, WBr4 takes WCl4's, WOBr4 takes WOCl4's, WOBr3 takes WOCl3's, WOBr2 takes WOCl2's, WO2Br2 takes WO2Cl2's, WOBr takes WOCl's and WO2Br takes WO2Cl's. In rev-vdW-DF2 at 300 °C, 37 pairs of one metal's like chlorides, bromides and iodides, of which at least one was under 100 Pa, differed by a mean 0.8 powers of ten (6% of the free energy of vaporisation), and Mo's and Rh's fluorides by up to 4.", "crowding": "A fragment's binding weakens as in DFT's layers of it, or of one with the same two or more atoms other than H, and steeply beyond the densest, which a small cell can make too sharp for a large ligand. Any other, and NH3, is raised by the layer's spreading pressure times its van der Waals footprint, and if it's volatile by at most its binding. Any attraction in DFT's layers is left out, unless single atoms gather into islands. A gas with a calculated vapour pressure counts as volatile above 1e-4 Pa, a sharp switch that can itself start or stop the growth. Only this cycle's own layers lend their curves, so another cycle on this face may crowd the same fragment differently. A molecule that may lie on top of the layer takes almost no room, so one that evaporates slowly can pile up past a layer. A metal complex's saddle is raised as its reactants are, and any other by the mean of its two sides. There are no hydrogen bonds between unlike species, so NH3 and H2O are hindered too much. In 5678 of our rev-vdW-DF2 calculations of a fragment or a saddle in a layer of another, made after this rule was chosen, the mean rise was 0.52 eV, and 0.80 eV by this rule, whose mean error was 0.50 eV (77% of the rises' mean size). 40% of those layers were of O, CO, Cl or F, and 75% on pure metals. A full layer can jam, since a step's products need their whole size in it, which can give a false lack of growth. Growth can be very sensitive to those sizes: making one residue 7% smaller cut one cycle's a hundredfold, and giving fragments that differ only in H their own sizes, in place of one, moved some onsets by over 200 K, in several functionals alike. The model also assumes that H crowds only H, that bare metal atoms crowd only each other, that a co-reactant's own O, N, halogen, Si, B, Al or Zn species crowd only each other (but for O beside a halide or oxide precursor), and that all the rest crowd each other. In DFT's layers those groups do crowd each other. The assumption stands in for a real layer's defects and for reactions on top of it, so the groups' amounts can add up to more than a real face holds. One further run has a single group."}, "checks_against_measurements": ["This model missed our pass mark against published processes (70% of each outcome right, and temperatures within 50 K, better than guessing their median and 75% in order). So did an earlier version, whose cases guided its changes. It ran at its own doses, on flat faces, and is fitted to no case, but wasn't built blind to any. Growth counted, self-limited or not, at any temperature that the paper tried, unless one foreign solid stayed favoured. The figures are rev-vdW-DF2's. Its new cases are too few for a pass. Of 6 processes that grew the metal, it grew it in 3, but all of those are just old cases with one more dose. In 6 that grew an oxide or a nitride, it grew no metal, but nothing else either. For 7 precursors, its temperatures of decomposition were a mean 219 K from the published ones (42% of the absolute temperature; +162 K with its sign), or 120 K (23%; +40 K) if their carbon can become graphite, against 85 K for guessing their median. Many of the published ones are only upper bounds, and one is disputed. On the old cases, which are no test of the changes, it grew the metal in 19 of the 24 that did (RPBE in 4, and rev-vdW-DF2 in 2 if every adsorbate crowds every other), and wrongly in 3 of the 11 that didn't. It was off by 78 K (16%; +58 K) in 18 lowest reported temperatures of growth, against 47 K for guessing, and by 267 K (50%; +255 K) in 8 of decomposition, or 126 K (24%; +37 K) with graphite, against 86 K. Temperatures outside 50 to 650 °C count as those ends, and without graphite 9 of the 15 precursors didn't decompose below 650 °C. Most of the processes that grew the metal burn the ligands of Ru, Rh or Ir, and none confirms the model's growth from a chloride, or of a silicide or an aluminide.", "The model also missed our pass mark on published processes for Co, Cu, Ni, Pt, W and four nitrides, with no silicide or aluminide among them. They were listed beforehand, but the model was then changed after runs on closely related cycles, and a few weren't calculated. In rev-vdW-DF2 it grew the metal in 13 of 15 that did (7 if every adsorbate crowds every other, and 4 in RPBE), though two of those were only a Cu precursor's own decomposition. The count stayed at 13 until more of nitrogen's steps were added, which made it 14, but that came after these results had been seen, so the gain is no test. It grew the metal in just 2 of 12 more that had been set aside as poorer tests. It grew a conducting nitride in 2 of 10 that did, and only from 450 °C. Of 28 that gave an oxide, another nitride or nothing, it wrongly grew the conductor in 11 (4 with that crowding), and nothing in 14. With O₂ or O₃ as the only co-reactant, all 12 processes of Co, Cu, Ni and W really gave oxides, but it gave the metal in 7. It was off by a mean 122 K (23% of the absolute temperature; +89 K with its sign) in 11 lowest reported temperatures of growth, most of all on the nitrides, against 79 K for guessing their median. In 11 temperatures of decomposition, many only bounds and none on Cu or Ni, it was off by 264 K (51%; +264 K), or 135 K (26%; +84 K) with graphite, against 66 K. Those figures count as 650 °C the 2 that didn't grow below that, and the 7 that didn't decompose (1 with graphite).", "Against the tabulated enthalpies of 26 whole reactions of 12 precursors (halides, carbonyls and RuO₄), for each molecule of precursor, the mean absolute error was 1.57 eV (47% of the mean size) in rev-vdW-DF2, 1.59 (47%) in r²SCAN+rVV10, 1.94 (57%) in optB88-vdW and 1.76 (52%) in RPBE. Every one was too far uphill in every method, so the methods' spread doesn't show this error. VASP repeated three of them in all but RPBE, and was a further 0.05 to 0.36 eV uphill (2% to 13% of the error). In rev-vdW-DF2, 93 differences between them of over 0.3 eV (5.1 on average) were 15% off, and 95% had the right sign. So rev-vdW-DF2 missed our pass mark (0.5 eV and 15%). For 3 that burn two precursors' ligands, the mean absolute error was 5.53 eV (8.9% of the mean size) in rev-vdW-DF2, 4.46 (7.1%) in r²SCAN+rVV10, 5.67 (9.1%) in optB88-vdW and 4.88 (7.8%) in RPBE. So rev-vdW-DF2 missed our pass mark (the same).", "Against 15 barriers of small molecules on Ru, Rh, Ir and NiAl, derived from measurements (three are those of functionals that match molecular beams, one of them RPBE), the mean absolute error was 0.41 eV (46% of the mean size) in rev-vdW-DF2, 0.50 (55%) in r²SCAN+rVV10, 0.35 (39%) in optB88-vdW and 0.16 (18%) in RPBE. On average rev-vdW-DF2 put the 7 from the gas 0.56 eV (77%) too low, the 5 splittings on the surface 0.29 eV (31%) too low and the 3 recombinations 0.28 eV (22%) too high. In rev-vdW-DF2, 29 differences between them of over 0.2 eV (0.87 on average) were 58% off, and 86% had the right sign. So rev-vdW-DF2 missed our pass mark (0.2 eV and 25%, with differences under 50% off and 85% right in sign). RPBE met it. Trends between faces are barely tested. No measured case had a halogen, a precursor or a large ligand, or was on Mo or a silicide.", "Against 9 binding energies of H, O and small molecules on Ru, Rh and Ir, derived from measurements, the mean absolute error was 0.33 eV (29% of the mean size) in rev-vdW-DF2, 0.49 (43%) in r²SCAN+rVV10, 0.33 (29%) in optB88-vdW and 0.29 (25%) in RPBE. In rev-vdW-DF2, all of them were too strong. RPBE's error is mostly that of NH₃ and two alkanes, which it binds too weakly or not at all. In rev-vdW-DF2, 7 differences between them of over 0.2 eV (0.61 on average) were 25% off, and 100% had the right sign. So rev-vdW-DF2 missed our pass mark (0.2 eV and 25%, with differences under 50% off and 85% right in sign). Trends between faces are barely tested. No measured case had a halogen, a precursor or a large ligand, or was on Mo or a compound."], "this_network": {"fragments": 19, "steps": {"with a saddle": 16, "with no saddle on their lowest proposed path": 3, "with an estimated top": 1, "dropped, since a fragment of theirs falls apart by itself": 2}, "layers": 2}, "how_steps_are_given": "Each functional's list is the reaction energy and the barrier (electronic, in eV), and log10 of the rate constant per second at 200, 300 and 400 °C. All are for the bare face, and count from reactants that lie apart, so crowding changes them. A rate is the constant times each reactant's coverage, and a landing's is for one site at its dose's pressure. The bonds and the prefactor are rev-vdW-DF2's, and the prefactor goes with the electronic barrier at 300 °C. The lists of fastest steps rank only scissions, chosen transfers and desorption, and not additions or most other reverse steps, which may be faster.", "cycle": {"simulation": "rev-vdW-DF2's at 400 °C", "outcome": "no growth of W, with solid W17O47 favoured", "route": "A closed route for one unit of film, which doesn't run at any useful rate. It's pieced together from the commonest steps in any of that simulation's cycles, with a preference for taking up a co-reactant and for ordinary by-products. On balance this route takes up no O2.", "net": {"reaction": "WBr5(g) → W(s) + 5/2 Br2(g)", "electronic energy, and free energy at 200, 300 and 400 °C with each gas at 1 bar, in eV": {"rev-vdW-DF2": [3.13, 2.22, 2.04, 1.87], "r²SCAN+rVV10": [3.61, 2.7, 2.53, 2.36], "optB88-vdW": [3.35, 2.45, 2.27, 2.1], "RPBE": [3.13, 2.23, 2.05, 1.88]}, "agreement": "The functionals agree on the sign at 300 °C, where they differ by up to 0.49 eV, or 22% of its mean size.", "by_other_methods": {"about": "Enthalpy at 298 K, partly from measurement. The gases and the solid's free atoms are in each method, in Gaussians, with rev-vdW-DF2's vibrations. The atoms condense by their elements' measured enthalpies of sublimation (CRC Handbook, 2000), and a compound forms from its elements in rev-vdW-DF2. It has no spin–orbit coupling, whose lowering of a heavy atom would put deposition further downhill. No rate or simulation uses it. Against the tabulated enthalpies of 12 reductions of gaseous halides and oxides by H₂, the mean absolute error was 0.46 eV (20% of the mean size) in ωB97M-V, 0.55 (23%) in ωB97M(2) and 0.35 (15%) in CCSD(T). So ωB97M-V missed our pass mark (0.5 eV and 15%). On the 26 reactions by which the slabs' methods were checked, the mean absolute error was 0.72 eV (21% of the mean size) in ωB97M-V, 0.85 (25%) in ωB97M(2) and 0.32 (9.4%) in CCSD(T). On the 3 that burn ligands, the mean absolute error was 1.68 eV (2.7% of the mean size) in ωB97M-V, 1.68 (2.7%) in ωB97M(2) and 0.32 (2.1%) in CCSD(T) (on the 1 that gave a value). No scored case had Rh or Ir.", "enthalpy_at_25_°C_eV": {"CCSD(T)": 3.06, "ωB97M-V": 2.52, "ωB97M(2)": 3.44}}}, "doses": [{"dose": "WBr5", "sum": "WBr5(g) → W(s) + 5/2 Br2(g)", "steps": [{"step": "WBr5(g) → WBr5*", "rev-vdW-DF2": [-6.15, 0.0, 3.5, 3.5, 3.4], "r²SCAN+rVV10": [-6.75, 0.0, 3.5, 3.5, 3.4], "optB88-vdW": [-5.93, 0.0, 3.5, 3.5, 3.4], "RPBE": [-3.9, 0.0, 3.5, 3.5, 3.4]}, {"step": "WBr5* → WBr2* + 3 Br*, with no saddle by assumption", "note": "Many starts of WBr5* fell apart as they relaxed on the learned potential PET-MAD, so the simulation lets it split and rejoin with no saddle, beside any path that has one. DFT didn't test that.", "reaction_energy_eV": {"rev-vdW-DF2": -2.55, "r²SCAN+rVV10": -2.72, "optB88-vdW": -2.51, "RPBE": -2.64}}, {"step": "WBr2* → WBr* + Br*", "rev-vdW-DF2": [0.02, 0.46, 7.9, 8.7, 9.3], "r²SCAN+rVV10": [-0.11, 0.44, 8.1, 8.9, 9.5], "optB88-vdW": [0.03, 0.49, 7.5, 8.4, 9.1], "RPBE": [-0.17, 0.55, 7.0, 8.0, 8.7], "bonds_at_the_saddle": "W–Br 2.93 Å", "log10_prefactor": 12.8}, {"step": "WBr* → W* + Br*", "rev-vdW-DF2": [-0.19, 0.23, 10.0, 10.4, 10.7], "r²SCAN+rVV10": [-0.2, 0.29, 9.4, 9.9, 10.3], "optB88-vdW": [-0.12, 0.26, 9.7, 10.2, 10.5], "RPBE": [0.14, 0.54, 6.8, 7.7, 8.4], "bonds_at_the_saddle": "W–Br 2.94 Å", "log10_prefactor": 12.5}, {"step": "2 Br* → Br2(g)", "times": "5/2", "note": "No minimum was found for Br2*, whose pieces stand for it.", "rev-vdW-DF2": [5.32, 5.32, -40.1, -30.3, -23.5], "r²SCAN+rVV10": [5.9, 5.9, -46.3, -35.5, -27.9], "optB88-vdW": [5.25, 5.25, -39.3, -29.7, -23.0], "RPBE": [4.37, 4.37, -29.9, -22.0, -16.4], "log10_prefactor": 16.4}, {"step": "W* → W(s)", "reaction_energy_eV": {"rev-vdW-DF2": -1.3, "r²SCAN+rVV10": -1.36, "optB88-vdW": -1.22, "RPBE": -1.2}}]}]}, "competing_reactions": {"fastest_steps_of_each_reactant_and_ligand": {"WBr5*": [{"step": "WBr5* → WBr2* + 3 Br*, with no saddle by assumption", "values": "as above"}, {"step": "WBr5* → WBr4* + Br*", "note": "In DFT further bonds parted beyond its top.", "rev-vdW-DF2": [-1.13, 0.02, 12.1, 12.1, 12.1], "r²SCAN+rVV10": [-1.24, 0.02, 12.1, 12.1, 12.1], "optB88-vdW": [-1.11, 0.03, 12.0, 12.0, 12.1], "RPBE": [-1.01, 0.05, 11.8, 11.9, 12.0], "bonds_at_the_saddle": "W–Br 2.79 Å", "log10_prefactor": 12.3}, {"step": "WBr5* → WBr5(g)", "rev-vdW-DF2": [6.15, 6.15, -46.5, -35.2, -27.4], "r²SCAN+rVV10": [6.75, 6.75, -52.9, -40.5, -31.9], "optB88-vdW": [5.93, 5.93, -44.2, -33.3, -25.8], "RPBE": [3.9, 3.9, -22.5, -15.5, -10.6], "log10_prefactor": 18.8}], "O2*": [{"step": "O2* → 2 O*, with no saddle by assumption", "note": "Many starts of O2* fell apart as they relaxed on the learned potential PET-MAD, so the simulation lets it split and rejoin with no saddle, beside any path that has one. DFT didn't test that.", "reaction_energy_eV": {"rev-vdW-DF2": -6.97, "r²SCAN+rVV10": -7.58, "optB88-vdW": -6.98, "RPBE": -6.43}}, {"step": "O2* → 2 O*", "rev-vdW-DF2": [-6.97, 0.11, 11.4, 11.6, 11.7], "r²SCAN+rVV10": [-7.58, 0.09, 11.6, 11.8, 11.9], "optB88-vdW": [-6.98, 0.1, 11.5, 11.6, 11.8], "RPBE": [-6.43, 0.18, 10.6, 10.9, 11.2], "bonds_at_the_saddle": "O–O 1.30 Å", "log10_prefactor": 12.5}, {"step": "O2* → O2(g)", "rev-vdW-DF2": [1.62, 1.62, -0.9, 2.0, 4.0], "r²SCAN+rVV10": [1.41, 1.41, 1.3, 3.8, 5.5], "optB88-vdW": [1.65, 1.65, -1.2, 1.7, 3.7], "RPBE": [1.17, 1.17, 3.9, 5.9, 7.3], "log10_prefactor": 16.2}]}, "the_precursor_alone": {"about": "One dose and purge of the precursor on the clean face at 400 °C, in rev-vdW-DF2's simulation.", "gases_given_off_less_taken_up_per_nm2": {"WBr5(g)": -1800, "WBr4(g)": 1800, "Br2(g)": 890, "Br(g)": 0.23}, "left_on_each_nm2": {"Br*": 8.7}, "doubt": "For its gases to leave at 400 °C, the model's crowding has to weaken their binding: WBr4's by at least 3.2 eV, Br2's by at least 3.0 eV and Br's by at least 1.8 eV. On a real face they may stay, or react in another way.", "one_of_its_routes": "WBr5(g) → WBr4(g) + 1/2 Br2(g)", "steps": [{"step": "WBr5(g) → WBr5*", "values": "as above"}, {"step": "WBr5* → WBr4* + Br*", "values": "as above"}, {"step": "WBr4* → WBr4(g)", "rev-vdW-DF2": [5.88, 5.88, -43.3, -32.6, -25.1], "r²SCAN+rVV10": [6.17, 6.17, -46.4, -35.1, -27.2], "optB88-vdW": [5.68, 5.68, -41.2, -30.8, -23.6], "RPBE": [3.65, 3.65, -19.6, -13.0, -8.4], "log10_prefactor": 19.1}, {"step": "2 Br* → Br2(g)", "times": "1/2", "values": "as above"}]}, "by_thermodynamics": {"about": "Each reactant's most favourable overall reaction by itself or with the film, whatever its rate, among the calculated solids and this network's gases, by rev-vdW-DF2's free energy at 300 °C.", "WBr5": "none", "O2": {"reaction": "0.7234 W(s) + O2(g) → 0.04255 W17O47(s)", "electronic energy, and free energy at 200, 300 and 400 °C with each gas at 1 bar, in eV": {"rev-vdW-DF2": [-6.19, -5.28, -5.1, -4.92], "r²SCAN+rVV10": [-6.32, -5.42, -5.24, -5.06], "optB88-vdW": [-6.47, -5.56, -5.38, -5.2], "RPBE": [-5.42, -4.51, -4.33, -4.15]}, "agreement": "The functionals agree on the sign at 300 °C, where they differ by up to 1.05 eV, or 21% of its mean size."}}, "decomposition_in_the_gas": {"method": "Single points in Gaussian bases in our DFT code, on PBE0-D3(BJ) structures, for the single steps that a search with the learned potential OrbMol-v2 found likeliest. Saddles have transition-state theory's rates, and bonds that break without one a ceiling, from rejoining at every collision. The rates are for 10 Pa of the vapour in 100 Pa of N2, and are forward ones alone, so less is lost where the products rejoin. Surfaces, chains and routes of several steps aren't counted, and can be far faster. Against 5 measured rates of silanes' and aluminium alkyls' eliminations at high pressure, the rates were off by a mean factor of 18.1 in ωB97M-V, 19.8 in PBE0-D3(BJ) and 86.0 in r²SCAN-D4. As free-energy barriers, in ωB97M-V, 8 differences between them of over 0.2 eV (0.68 on average) were 29% off, and 100% had the right sign. So ωB97M-V missed our pass mark (tenfold, with differences under 50% off and 85% right in sign). No transition metal's rate was checked, nor the slowing at low pressure. These rates aren't in the simulation.", "WBr5": {"fastest_at_400_°C": "WBr5 → WBr4 + Br", "log10 of a ceiling on the calculated channels' forward rate per second at 200, 300 and 400 °C": {"ωB97M-V": [-2.6, 0.2, 1.9], "PBE0-D3(BJ)": [-5.3, -1.8, 0.4], "r²SCAN-D4": [-6.3, -2.6, -0.2], "ωB97M(2)": [-5.9, -2.2, 0.1], "CCSD(T)": [-4.8, -1.4, 0.7]}}, "O2": {"fastest_at_400_°C": "O2 → 2 O", "log10 of a ceiling on the calculated channels' forward rate per second at 200, 300 and 400 °C": {"ωB97M-V": [-48.3, -38.7, -32.0], "PBE0-D3(BJ)": [-49.1, -39.4, -32.5], "r²SCAN-D4": [-51.4, -41.2, -34.1], "ωB97M(2)": [-47.9, -38.4, -31.7], "CCSD(T)": [-45.8, -36.6, -30.2]}}}}, "simulated_growth": {"about": "Simulated every 25 °C. Growth is the metal's atoms a nm² in the last cycle, and counts from 0.15. It's unlimited, as in chemical vapour deposition, if it's over 30 or if a dose of the precursor by itself still deposits over a quarter as much after 200 to 1,900 s of it, on the shared steps, which lack any traps or routes that this cycle's add. That deposit may then still be changing, by tenfold or more. What one reactant deposits otherwise is named at about that share, and etching is a net loss of the metal. Such rates assume an endless supply of gas. Self-limited growth needn't be saturated, since the cycle may clear the residues that stop a reactant by itself. A window is where growth is self-limited, the metal's share of the deposit is within 9 at.% of the film's, the precursor doesn't go on depositing with its residues, and no foreign solid is named. One is named only if it's favoured at the end of every dose (in unlimited growth, of the precursor's), among the elements and the incomplete set of compounds, nearly all binary, that were calculated. The face also has to hold over one atom a nm² of each of its foreign elements, even if only in whole ligands, so a solid may be favoured within a window too. Of several, the one that gains most for each of its atoms is named, though another may be more stable. All four functionals put every checked deposition from a halide, a carbonyl or RuO4 too far uphill, by about half of its enthalpy's mean size, so a lack of growth, or etching, may be false even where they agree.", "doubt": "WBr4 (which is assumed to be as volatile as WCl4) leaves as fast as its vapour pressure in the model allows at 150 °C in rev-vdW-DF2; 200 °C in optB88-vdW. That rate is an upper bound, and the pressure can be several powers of ten off, so any etching, onset or end of growth there is unsure. Near or below the simulated amounts of O*, DFT's layers rebuild the face or react, so their saturation is unsure, and a real face may go on reacting.", "rev-vdW-DF2": {"outcomes": {"50 to 650 °C": "no growth of W, with solid W17O47 favoured"}, "°C": [100, 150, 200, 250, 300, 350, 400], "W in a cycle": [0, 0, 0, 0, 0, 0, 0], "W from the precursor alone": [0, 0, 0, 0, 0, 0, 0], "at_400_°C_where_the_cycles_give_no_growth": {"left_on_each_nm2": {"O*": 19}}}, "r²SCAN+rVV10": {"outcomes": {"50 to 75 °C": "no growth of W, with solid W17O47 favoured", "100 °C": "no growth of W, with solid WO3 favoured", "125 °C": "no growth of W, with solid W17O47 favoured", "150 °C": "no growth of W, with solid WO3 favoured", "175 to 650 °C": "no growth of W, with solid W17O47 favoured"}, "°C": [100, 150, 200, 250, 300, 350, 400], "W in a cycle": [0, 0, 0, 0, 0, 0, 0], "W from the precursor alone": [0, 0, 0, 0, 0, 0, 0], "at_400_°C_where_the_cycles_give_no_growth": {"left_on_each_nm2": {"O*": 19}}}, "optB88-vdW": {"outcomes": {"50 to 650 °C": "no growth of W, with solid W17O47 favoured"}, "°C": [100, 150, 200, 250, 300, 350, 400], "W in a cycle": [0, 0, 0, 0, 0, 0, 0], "W from the precursor alone": [0, 0, 0, 0, 0, 0, -0.069], "at_400_°C_where_the_cycles_give_no_growth": {"left_on_each_nm2": {"O*": 19}}}, "RPBE": {"outcomes": {"50 to 225 °C": "no growth of W, with solid WO3 favoured", "250 °C": "no growth of W, with solid W17O47 favoured", "275 °C": "no growth of W, with solid WO3 favoured", "300 to 325 °C": "no growth of W, with solid W17O47 favoured", "350 °C": "no growth of W, with solid WO3 favoured", "375 °C": "no growth of W, with solid W17O47 favoured", "400 °C": "no growth of W, with solid WO3 favoured", "425 to 450 °C": "no growth of W, with solid W17O47 favoured", "475 °C": "no growth of W, with solid WO3 favoured", "500 to 650 °C": "no growth of W, with solid W17O47 favoured"}, "°C": [100, 150, 200, 250, 300, 350, 400], "W in a cycle": [0, 0, 0, 0, 0, 0, 0], "W from the precursor alone": [0, 0, 0, 0, -0.015, -0.1, -1.5], "at_400_°C_where_the_cycles_give_no_growth": {"left_on_each_nm2": {"O*": 14}}}, "rev-vdW-DF2, if every adsorbate crowds every other": {"50 to 650 °C": "no growth of W, with solid W17O47 favoured"}, "rev-vdW-DF2, if a metal atom can join or leave the film with one halogen, as at a kink": {"50 to 650 °C": "no growth of W, with solid W17O47 favoured"}}, "one_simulated_cycle": {"about": "Cycle 3 of rev-vdW-DF2's simulation at 400 °C, on each nm². Only the largest amounts are given.", "doses": [{"dose": "WBr5", "gases_given_off_less_taken_up": {"O2(g)": 0.039}, "left_after_its_purge": {"O*": 19}}, {"dose": "O2", "gases_given_off_less_taken_up": {"O2(g)": -0.039}, "left_after_its_purge": {"O*": 19}}]}, "simulated_window_up_to_400_°C": {"rev-vdW-DF2": "none", "r²SCAN+rVV10": "none", "optB88-vdW": "none", "RPBE": "none", "agreement": "No functional has one.", "rev-vdW-DF2, if every adsorbate crowds every other": "none", "rev-vdW-DF2, if a metal atom can join or leave the film with one halogen, as at a kink": "none"}}